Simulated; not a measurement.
{"formula": "EuMg2Sb2", "space_group": "P-3m1", "property": "a calculation that gave no result", "of": "relaxed structure and ground state", "method": {"name": "optB86b-vdW", "program": "VASP 6.6.1", "in_general": "The crystal is relaxed with density functional theory in VASP, a plane-wave PAW code, using optB86b-vdW, a nonlocal van der Waals functional, with spin. DFT starts from a learned potential's guess (PET-MAD or PET-OMat) where that lies near the starting structure, and from the starting structure too where the guess goes far. A few collinear magnetic orders are tried wherever a moment survives, and the relaxation keeps the starting symmetry unless such an order lowers it. All this is at 0 K, for perfectly ordered crystals, without zero-point energy, spin–orbit coupling or a Hubbard U. VASP gives the energies, forces and stresses, and our own optimiser moves the atoms and the cell, with the stress corrected for the finite cutoff."}, "notes": ["Its times may leave out other runs that it had begun."], "structure": {"relaxed_in": null, "starting_structure": "a measured one from the Crystallography Open Database", "before_relaxation": {"space_group": "P-3m1", "cell": {"a": 4.695, "c": 7.724}, "sites": [["Eu", "1a", 0, 0, 0], ["Mg", "2d", "1/3", "2/3", 0.3692], ["Sb", "2d", "1/3", "2/3", 0.7471]]}}, "notes_on_the_results": {"notes": ["The electrons did not reach self-consistency."]}, "run_times": {"this_calculation": ["VASP, optB86b-vdW single point, 9 runs (spin-polarised): from 90 s (5 atoms, 36 k-points, light settings) to 30 min (10 atoms, 225 k-points) on 16 vCPUs (AMD EPYC), summing to 85 min.", "VASP, optB86b-vdW single point (20 atoms, 96 k-points, spin-polarised, light settings): 26 min on 32 vCPUs (AMD EPYC).", "The learned potential PET-OMat, finite-difference Hessian to precondition DFT's relaxation, 2 runs: 8 s (5 atoms) and 13 s (10 atoms) on 4 vCPUs (AMD EPYC).", "VASP, optB86b-vdW relaxation, 2 runs (spin-polarised): 13 min (5 atoms, 196 k-points, 3 steps) and 36 min (10 atoms, 98 k-points, 5 steps) on 16 vCPUs (AMD EPYC).", "VASP, optB86b-vdW single point with band energies, with its SCF unconverged, 2 runs (5 atoms, 450 k-points, spin-polarised): 15 to 50 min each on 16 vCPUs.", "VASP, check of an input that wasn't run, unfinished: 2 s on 16 vCPUs (Intel Xeon).", "Together these used 67 vCPU-hours."]}}